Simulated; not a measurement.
{"material": "Pnma CaZrO₃(010) on monolayer WSe₂", "what": "A dielectric film's permittivity, and the inverse capacitance of its ideal interface, calculated in r²SCAN+rVV10", "check_against_measurements": "The interface capacitance from this method failed its check against measurements, so it is only an ideal, abrupt interface's and shouldn't be taken for a real device's. On six measured capacitors it did worse than guessing, being about 60 m²/F too low for two of amorphous Al₂O₃, for which sapphire stood in, and from 7 too low to 9 too high for the others. The permittivities were far better than guessing, but also missed the bars that were set beforehand: the static one through a few crystals with soft modes, and the electronic one narrowly.", "cell": {"method": "Both lattices are from r²SCAN+rVV10 in VASP, and the channel is strained to fit the film. This is the pair's smallest fit, whose faces needn't be those that would grow. The learned potential PET-MAD, with D3's dispersion, relaxed 32 placings and chose the endings and how the two lie, on a thicker channel that was then cut to one layer. r²SCAN+rVV10 in our DFT code then relaxed the stack to 0.01 eV/Å, within any symmetry that it nearly had, and with the channel's furthest plane of atoms held where that potential left it. The DFT runs have no spin. It wasn't searched for unstable modes, and nothing tests whether the two would react.", "film": {"bulk_lattice_lengths_A": [5.766, 7.999, 5.572], "atoms": 210, "thickness_between_outer_atoms_A": 26.3, "plane_at_the_interface_before_relaxing": "6 Ca and 6 O"}, "channel": {"bulk_lattice_lengths_A": [3.299, 3.299, 13.083], "atoms": 30, "thickness_between_outer_atoms_A": 3.3, "plane_at_the_interface_before_relaxing": "10 Se", "strain_in_the_plane": "+1.3% and +0.9%"}, "shortest_distance_across": "3.15 Å, from the channel's Se to the film's Ca"}, "warnings": ["The film meets the channel with a bare cut of its crystal, whose atoms lack neighbours. A real, passivated face may lie further off, and each Å of vacuum adds 11.3 m²/F."], "definitions": "The permittivity is along the film's normal. For a film of thickness t, 1/C per area is t/(ε ε₀) plus this one interface's inverse capacitance, and a capacitor's other interface adds its own. t counts from where the film would begin if all its atoms had the density of its middle, and each Å by which that plane is moved into the film adds 11.29/ε m²/F. A negative value only means that the film acts thinner than t. The added oxide thickness is the same quantity in Å of SiO₂. The channel's quantum capacitance is left out, and is a further term in series, which can be far larger. Here t counts from 1.99 Å above the channel's highest atom. Our DFT code's own output counts t from the input's dielectric_boundary, midway between the two sides, so it prints another value.", "with_relaxed_ions": {"method": "r²SCAN+rVV10, with electrons drawn in by a charged sheet over the film. The ions relax in its field, at 0 K, with the film free along its normal and in shear but clamped in its plane. Constant forces cancel those that the first relaxation left.", "program": "our DFT code", "no_value": "It ran out of memory."}, "with_frozen_ions": {"method": "r²SCAN+rVV10, on 6×3 k-points with 0.026 eV of Fermi–Dirac smearing. A charged sheet over the film draws in 3×10¹² electrons per cm², and the values come from a straight line through the potential's change in the film. The ions are frozen.", "program": "Our DFT code (PAW, 500 eV)", "known_error": "The permittivity was 5% too high on average, against 36 measured crystals. This inverse capacitance wasn't compared with measurements. A k-mesh twice as fine moved it by up to 0.3 m²/F on ten electrodes. VASP repeated it within 0.5 on five of the six stacks that had a value in both codes.", "errors_from_the_lines_bend_and_any_leak_alone": {"permittivity": 0.005, "inverse_capacitance_m2_per_F": 0.04}, "electronic_permittivity": 4.23, "inverse_interface_capacitance_m2_per_F": 6.2, "added_oxide_thickness_A": 2.1}, "bulk_crystal": {"method": "The dielectric response of the film's bulk crystal in r²SCAN+rVV10, along the film's normal, at 0 K and in a fixed cell", "program": "our DFT code", "known_error": "Against measurements, the electronic value was 5% too high on average (41 crystals). The static one was a median of 5% off (43), but up to 60% too high where a mode is soft, and over three times too high in rutile.", "warnings": ["Some of these results are doubtful; see the notes after them."], "pressure_at_this_lattice_GPa": -0.7, "static_permittivity": 49.4, "electronic_permittivity": 4.23, "notes_on_the_results": {"warnings": ["The static dielectric tensor may be off by 0.2% because a polar mode is soft. Rerun with .accuracy('high') and without any SCF tolerance, then compare the two tensors."]}}, "structure": {"about": "As relaxed above. The first 210 atoms are the film's.", "cell_in_the_plane_A": [[0.0, 5.766], [-16.716, 0.0]], "symbols": "O O Zr Zr O O Ca Ca O O O O Zr Zr O O Ca Ca O O O O Zr Zr O O Ca Ca O O O O Zr Zr O O Ca Ca O O O O Zr Zr O O Ca Ca O O O O Zr Zr O O Ca Ca O O O O Zr Zr O O Ca Ca O O O O Zr Zr O O Ca Ca O O O O Zr Zr O O Ca Ca O O O O Zr Zr O O Ca Ca O O O O Zr Zr O O Ca Ca O O O O Zr Zr O O Ca Ca O O O O Zr Zr O O Ca Ca O O O O Zr Zr O O Ca Ca O O O O Zr Zr O O Ca Ca O O O O Zr Zr O O Ca Ca O O O O Zr Zr O O Ca Ca O O O O Zr Zr O O Ca Ca O O O O Zr Zr O O Ca Ca O O O O Zr Zr O O Ca Ca O O O O Zr Zr O O Ca Ca O O Se W Se Se W Se Se W Se Se W Se Se W Se Se W Se Se W Se Se W Se Se W Se Se W Se", "positions_A": "-7.27 1.21 38.41; -6.64 4.09 38.41; -8.23 2.98 37.96; -11.26 0.10 37.96; -9.56 4.54 37.61; -9.93 1.66 37.61; -8.50 0.34 36.19; -10.99 3.22 36.19; -7.72 2.75 36.05; -6.19 5.63 36.05; -10.02 1.80 34.54; -9.47 4.68 34.55; -11.13 5.84 34.04; -8.36 2.96 34.04; -6.71 4.17 33.56; -7.21 1.28 33.56; -8.25 5.55 32.07; -5.66 2.67 32.07; -8.97 3.21 32.06; -10.51 0.33 32.06; -7.25 1.24 30.52; -6.67 4.13 30.52; -8.36 2.97 30.06; -11.13 0.09 30.06; -9.45 4.70 29.60; -10.04 1.81 29.60; -8.43 0.39 28.07; -11.06 3.27 28.07; -7.75 2.73 28.07; -6.17 5.61 28.07; -10.04 1.82 26.53; -9.45 4.70 26.53; -11.14 0.09 26.07; -8.35 2.97 26.07; -6.66 4.12 25.62; -7.25 1.24 25.62; -8.28 5.55 24.08; -5.64 2.67 24.08; -8.96 3.21 24.08; -10.53 0.33 24.08; -7.25 1.24 22.54; -6.66 4.12 22.54; -8.35 2.97 22.08; -11.14 0.09 22.08; -9.45 4.70 21.63; -10.04 1.82 21.63; -8.42 0.39 20.09; -11.06 3.27 20.09; -7.74 2.73 20.09; -6.17 5.61 20.08; -10.04 1.82 18.55; -9.45 4.71 18.55; -11.14 0.09 18.09; -8.35 2.97 18.09; -6.66 4.12 17.63; -7.25 1.24 17.63; -8.28 5.55 16.11; -5.63 2.67 16.12; -8.95 3.22 16.10; -10.53 0.33 16.11; -7.31 1.17 14.50; -6.61 4.04 14.50; -8.37 2.98 14.07; -11.12 0.11 14.08; -9.41 4.73 13.64; -10.08 1.85 13.65; -8.27 0.44 12.29; -11.24 3.33 12.32; -7.82 2.67 12.13; -6.16 5.55 12.14; -1.70 1.21 38.41; -1.07 4.09 38.41; -2.65 2.98 37.96; -5.69 0.10 37.96; -3.98 4.54 37.61; -4.36 1.66 37.61; -2.93 0.34 36.19; -5.41 3.22 36.19; -2.15 2.75 36.05; -0.62 5.63 36.05; -4.45 1.80 34.54; -3.90 4.68 34.54; -5.56 5.84 34.04; -2.79 2.96 34.04; -1.14 4.17 33.56; -1.64 1.28 33.56; -2.68 5.55 32.07; -0.09 2.67 32.07; -3.40 3.21 32.06; -4.94 0.33 32.06; -1.67 1.24 30.52; -1.10 4.13 30.52; -2.78 2.97 30.06; -5.56 0.09 30.06; -3.88 4.70 29.60; -4.46 1.81 29.60; -2.85 0.39 28.07; -5.49 3.27 28.07; -2.18 2.73 28.07; -0.60 5.61 28.07; -4.47 1.82 26.53; -3.88 4.70 26.53; -5.56 0.09 26.07; -2.78 2.97 26.07; -1.09 4.12 25.61; -1.68 1.24 25.62; -2.70 5.55 24.08; -0.07 2.67 24.08; -3.38 3.21 24.08; -4.96 0.33 24.08; -1.68 1.24 22.54; -1.09 4.12 22.54; -2.78 2.97 22.08; -5.57 0.09 22.08; -3.88 4.70 21.62; -4.47 1.82 21.62; -2.86 0.39 20.09; -5.49 3.27 20.09; -2.18 2.73 20.08; -0.60 5.61 20.09; -4.47 1.83 18.54; -3.87 4.71 18.54; -5.56 0.09 18.08; -2.78 2.97 18.08; -1.09 4.12 17.62; -1.68 1.24 17.63; -2.72 5.55 16.11; -0.06 2.67 16.11; -3.37 3.21 16.09; -4.97 0.33 16.09; -1.74 1.16 14.50; -1.04 4.05 14.49; -2.79 2.98 14.05; -5.56 0.10 14.05; -3.85 4.71 13.60; -4.49 1.83 13.61; -2.66 0.43 12.30; -5.69 3.32 12.31; -2.19 2.66 12.13; -0.54 5.54 12.13; -12.85 1.21 38.41; -12.21 4.09 38.41; -13.80 2.98 37.96; -0.12 0.10 37.96; -15.13 4.54 37.61; -15.51 1.66 37.61; -14.07 0.34 36.19; -16.56 3.22 36.19; -13.29 2.75 36.05; -11.77 5.63 36.05; -15.59 1.80 34.54; -15.04 4.68 34.54; -16.70 5.84 34.04; -13.93 2.96 34.04; -12.28 4.17 33.56; -12.78 1.28 33.56; -13.83 5.55 32.07; -11.23 2.67 32.07; -14.55 3.21 32.06; -16.09 0.33 32.06; -12.82 1.24 30.52; -12.24 4.13 30.52; -13.93 2.97 30.06; 0.01 0.09 30.06; -15.03 4.70 29.60; -15.61 1.81 29.60; -14.00 0.39 28.07; -16.63 3.27 28.07; -13.32 2.73 28.07; -11.74 5.61 28.07; -15.61 1.82 26.53; -15.02 4.70 26.53; 0.01 0.09 26.07; -13.92 2.97 26.07; -12.24 4.12 25.62; -12.83 1.24 25.62; -13.85 5.55 24.08; -11.21 2.67 24.08; -14.53 3.21 24.08; -16.11 0.33 24.08; -12.83 1.24 22.54; -12.24 4.12 22.54; -13.92 2.97 22.08; 0.01 0.09 22.08; -15.02 4.70 21.62; -15.61 1.82 21.62; -14.00 0.39 20.09; -16.64 3.27 20.09; -13.32 2.73 20.09; -11.74 5.61 20.09; -15.62 1.82 18.55; -15.02 4.71 18.55; 0.01 0.09 18.09; -13.92 2.97 18.09; -12.24 4.13 17.63; -12.82 1.24 17.63; -13.86 5.55 16.12; -11.20 2.67 16.12; -14.53 3.22 16.11; -16.11 0.33 16.10; -12.88 1.17 14.51; -12.18 4.05 14.51; -13.93 2.99 14.07; -16.70 0.10 14.06; -14.98 4.73 13.64; -15.64 1.84 13.63; -13.81 0.45 12.33; -0.08 3.32 12.28; -13.36 2.69 12.15; -11.69 5.58 12.15; -8.51 4.17 6.00; -10.17 3.21 7.66; -8.51 4.17 9.32; -11.85 4.16 6.01; -13.53 3.20 7.66; -11.86 4.16 9.30; -10.18 1.28 6.00; -11.85 0.31 7.66; -10.18 1.28 9.32; -15.20 4.16 6.00; -0.16 3.21 7.66; -15.19 4.16 9.32; -13.52 1.27 6.01; -15.20 0.32 7.66; -13.52 1.27 9.30; -1.82 4.17 6.00; -3.49 3.20 7.65; -1.83 4.17 9.31; -0.15 1.29 6.00; -1.82 0.32 7.66; -0.15 1.29 9.32; -5.17 4.16 6.00; -6.84 3.20 7.66; -5.16 4.16 9.29; -3.49 1.28 6.00; -5.17 0.32 7.65; -3.50 1.28 9.30; -6.84 1.29 6.00; -8.51 0.33 7.66; -6.83 1.29 9.31"}, "run_times": ["structure search with the learned potential PET-MAD and D3 (270 atoms): 509 s on 16 vCPUs (AMD EPYC).", "r²SCAN+rVV10 relaxation of the stack in our DFT code (240 atoms): 1,460 s on 32 vCPUs (AMD EPYC).", "r²SCAN+rVV10 gating of the stack with frozen ions in our DFT code (240 atoms): 2,006 s on 60 vCPUs (Intel Xeon).", "r²SCAN+rVV10 gating of the stack in our DFT code, with no result: 6,979 s on 60 vCPUs (Intel Xeon).", "r²SCAN+rVV10 dielectric response of the bulk crystal in our DFT code (20 atoms): 109 s on 16 vCPUs (AMD EPYC)."]}